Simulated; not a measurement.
{"formula": "Sn2GeBr6", "space_group": "P-3m1", "property": "refractive index and optical absorption", "method": {"name": "r²SCAN+rVV10 by independent particles, moved to HSE06's gap, without excitons, local fields, phonons or spin–orbit coupling", "program": "dft", "known_error": "In our tests on 54 crystals with direct gaps over 1.2 eV, it missed the refractive index measured below the gap by 3% on average, while Abbe numbers were about a quarter too high, and absorption near the edge was often only half the measured."}, "notes": ["Local fields would lower the index and the absorption most for light polarised perpendicular to its layers. In our tests on four layered semiconductors, that index less the one within the layers was 0.2 to 0.6 too high, so a large birefringence may be half the real one, and a small one many times too small or of the wrong sign.", "The onsets share the error of HSE06's gap. In our tests on 31 oxides and halides of Zn, Cd, Ga, In, Ge, Sn or Sb, HSE06's gap was nearly always narrower than the measured one, by 0.55 eV on average.", "The remaining notes are on the crystal's structure and ground state.", "The gap of a halide in r²SCAN+rVV10 is typically 25 to 35% too narrow, by our tests."], "structure": {"cell": {"a": 4.184, "c": 19.142}, "sites": [["Sn", "2d", "1/3", "2/3", 0.3293], ["Ge", "1a", 0, 0, 0], ["Br", "2c", 0, 0, 0.2383], ["Br", "2d", "1/3", "2/3", 0.079], ["Br", "2d", "1/3", "2/3", 0.5797]], "relaxed_in": "r²SCAN+rVV10", "starting_structure": "a calculated one from the Open Quantum Materials Database"}, "values": {"refractive_index_at_long_wavelengths": 2.34, "electronic_permittivity": 5.5, "refractive_index_at_589_nm": 2.5, "refractive_index_at_589_nm_by_polarisation": {"across c": 2.52, "along c": 2.45}, "birefringence_at_long_wavelengths": 0.071, "birefringence_at_589_nm": 0.077, "abbe_number": null, "onset_of_direct_absorption_at_1_per_μm_eV": 3.01, "onset_above_band_gap_eV": 0.57, "onset_of_direct_absorption_at_10_per_μm_eV": 3.7, "direct_absorption_at_589_nm_per_μm": 0, "efficiency_of_an_ideal_solar_cell_0.5_μm_thick_by_direct_absorption_percent": 5.7}, "ground_state": {"method": "r²SCAN+rVV10", "program": "dft", "energy_above_hull_meV_per_atom": 51, "magnetic_order": "none"}, "notes_on_the_results": {"notes": ["Every transition is moved up by 0.52 eV, which makes the least direct gap 2.44 eV, as in HSE06. That is also its band gap.", "The transition across r²SCAN+rVV10's least direct gap, at A, is weak: its Kane energy 2|p|²/m is 0.27 eV, as a mean over polarisations (0.00 across c and 0.80 along c). The first transition at that point whose mean Kane energy is 1 eV or more lies 1.89 eV higher.", "Direct absorption that is under 1 per μm, but can still matter in a thick piece, begins at the least direct gap of 2.44 eV.", "Some polarisation reaches 1 per μm at 2.90 eV, and at 3.28 eV all of them do, a spread of 0.38 eV. By axis, it is first reached at 3.28 eV across c and 2.90 eV along c.", "Up to 9 eV, the mean ε₂, smoothed by 0.1 eV, has a peak of 12 at 5.3 eV.", "The mean index rises by 0.1331 from 656 to 486 nm, for an Abbe number of 11.3, which doesn't count, since the crystal absorbs at or near those wavelengths.", "Sunlight (AM1.5G) offers 6.9 mA/cm² above the band gap of 2.44 eV, of which a film 500 nm thick on a mirror, with no reflection at its front, absorbs 2.9. With only the radiative loss of a perfect absorber with that gap, a film's efficiency would be 5.7%."]}, "run_times": {"this_property": ["HSE06 single point with band energies (9 atoms, 36 k-points, bands at 4 k-points): 33 s on 16 vCPUs (Intel Xeon).", "r²SCAN+rVV10 single point with independent-particle optics (9 atoms, 98 k-points, 93 bands, k·p interpolation between the k-points): 59 s on 4 vCPUs (Intel Xeon).", "r²SCAN+rVV10 single point with independent-particle optics (9 atoms, 98 k-points, 1 k-point for the optics, 18 empty bands): 40 s on 4 vCPUs (Intel Xeon).", "Together these used 15 vCPU-minutes."]}}